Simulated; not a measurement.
{"formula": "VCoNiIr", "space_group": "Pmmm", "property": "electric field gradients and quadrupole couplings", "method": {"name": "r²SCAN", "program": "our DFT code", "known_error": "These runs use our DFT code's usual PAW data, as the ground state did."}, "notes": ["The gradients are for atoms at rest. Vzz is the tensor's principal value of largest size. A coupling is the size of eQVzz/h, for the isotope's tabulated quadrupole moment Q (Stone, IAEA, INDC(NDS)-0833, 2021).", "Spin–orbit coupling is left out, which can move the gradients at and beside Ir. In our tests it moved some heavy elements' by next to nothing, and Bi's in Bi₂Se₃ by over half.", "The gradients are those of the magnetic state, whose order, uneven filling of the orbitals or slight distortion can give a site a gradient or an asymmetry that the structure's symmetry forbids. Where it makes a site's atoms differ, the largest is given. An NQR line leaves out the hyperfine field of that order, which would split it.", "The remaining notes are on the crystal's structure and ground state.", "r²SCAN puts the magnetic metals Cr, Fe and Co too low in energy beside many of their compounds, so one that has been made can seem unstable, most of all where that element is among its competing phases.", "r²SCAN can give a metal moments that are too large, or that the real one lacks, and can choose the wrong order."], "caution": "Some of these results are doubtful; see the notes after them.", "values": {"sites": {"V": {"Vzz_1e21_V_per_m2": 1.47, "asymmetry": 0.15, "isotope": "51V", "quadrupole_coupling_size_MHz": 1.85, "highest_NQR_line_MHz": 0.396}, "Co": {"Vzz_1e21_V_per_m2": 2.05, "asymmetry": 0.5, "isotope": "59Co", "quadrupole_coupling_size_MHz": 20.8, "highest_NQR_line_MHz": 4.34}, "Ni": {"Vzz_1e21_V_per_m2": 1.59, "asymmetry": 0.13, "isotope": "61Ni", "quadrupole_coupling_size_MHz": 6.24, "highest_NQR_line_MHz": 3.13}, "Ir": {"Vzz_1e21_V_per_m2": -8.4, "asymmetry": 0.09, "Vzz_axis": "along c", "isotope": "191Ir", "quadrupole_coupling_size_MHz": 166, "highest_NQR_line_MHz": 83.0}}}, "structure": {"cell": {"a": 3.599, "b": 3.636, "c": 3.678}, "sites": [["V", "1a", 0, 0, 0], ["Co", "1d", 0.5, 0, 0.5], ["Ni", "1g", 0, 0.5, 0.5], ["Ir", "1f", 0.5, 0.5, 0]], "relaxed_in": "r²SCAN", "starting_structure": "a calculated one from the Alexandria database"}, "ground_state": {"method": "r²SCAN", "program": "our DFT code", "energy_above_hull_meV_per_atom": 21, "magnetic_order": "ferrimagnetic"}, "notes_on_the_results": {"notes": ["By Löwdin's projections in our DFT code, Ir's d orbitals hold 8.03 electrons, and dxy + dx²−y² − (dxz + dyz)/2 − dz² is −0.03, with z along the axis of Vzz. These counts move charge from anions to cations, so they compare only between sites with like neighbours, and to about 0.03 electron. A positive imbalance makes Vzz more positive, but uneven p orbitals, which aren't counted, often outweigh it.", "The gradient at Ir is less sure than the known error says.", "The gradient at Ni is less sure than the known error says. In our repeats of gradients over 0.3 × 10²¹ V/m² that passed our other checks, our DFT code's and VASP's sizes differed by over a quarter at 17 of 48 sites of Ni, against 4% of the sites of most other elements.", "At V, Co and Ni, a coarser mesh of k-points may change the gradient by up to a quarter, or by 0.04 × 10²¹ V/m² where it is small."]}, "run_times": {"this_property": ["Our DFT code, r²SCAN single point with electric field gradients (4 atoms, 20,328 k-points, spin-polarised): 63 s on 16 vCPUs (AMD EPYC).", "Our DFT code, r²SCAN single point with electric field gradients on a coarser k-mesh as a check (4 atoms, 8,160 k-points, spin-polarised): 68 s on 16 vCPUs (Intel Xeon).", "Our DFT code, r²SCAN single point (4 atoms, 4,394 k-points, spin-polarised): 71 s on 16 vCPUs (AMD EPYC).", "Together these used 54 vCPU-minutes."]}}